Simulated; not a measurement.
{"formula": "DyNiBi", "space_group": "F-43m", "property": "a calculation that gave no result", "of": {"calculation": "the study of a defect in DD-RSH-CAM", "settings": {"put": "vacancy", "on": "Bi"}}, "method": {"name": "the study of a defect in DD-RSH-CAM, for the crystal as relaxed in r²SCAN", "program": "our DFT code"}, "notes": ["The remaining notes are on the crystal's structure and ground state.", "Dy is calculated as trivalent, with its 4f electrons held in the core, so their moment and levels are left out. Its PAW file is pslibrary's, regenerated with an added f projector that was set by agreement with VASP.", "Without spin–orbit coupling, the gap in r²SCAN of a compound of Pb, Bi or Po can be far wider than the real one, as it is in PbTe and Bi₂Te₃.", "The ground state's values with spin–orbit coupling are our DFT code's without it, plus the changes that VASP finds in r²SCAN, since our DFT code can't add it with our PAW files that hold 4f electrons in the core."], "caution": "The crystal's structure or ground state is in some doubt; see the notes after the results.", "structure": {"cell": {"a": 6.428}, "sites": [["Dy", "4a", 0, 0, 0], ["Ni", "4c", 0.25, 0.25, 0.25], ["Bi", "4b", 0.5, 0.5, 0.5]], "relaxed_in": "r²SCAN", "starting_structure": "a calculated one from the Materials Project"}, "ground_state": {"method": "r²SCAN", "program": "our DFT code", "energy_above_hull_meV_per_atom": 0, "magnetic_order_without_4f_moments": "none"}, "notes_on_the_results": {"notes": ["The electrons settled in a state without a gap in DD-RSH-CAM, although r²SCAN has one, so the result can't be trusted.", "The remaining notes are on the crystal's structure and ground state.", "The ground state's band edges weren't searched for again with spin–orbit coupling, so its gap with that may be too wide."]}, "run_times": {"this_calculation": ["Our DFT code, r²SCAN DFPT permittivity and Born charges with their ground state (3 atoms, 7×7×7 k-mesh, 10×10×10 non-uniform k-mesh for the field's response in a reduced basis): 85 s on 4 vCPUs (AMD EPYC).", "Our DFT code, RPA@r²SCAN dielectric matrix at one q-point with its ground state (3 atoms, 2×2×2 k-mesh, 596 empty bands, 150 eV screening cutoff): 3 s on 4 vCPUs (AMD EPYC).", "Our DFT code, DD-RSH-CAM single point (3 atoms, 6×6×6 k-mesh): 13 s on 16 vCPUs (AMD EPYC).", "Together these used 9.3 vCPU-minutes."]}}